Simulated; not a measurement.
{"formula": "Zn3TeO6", "space_group": "C2/c", "property": "orbital make-up of the electronic states", "method": {"name": "r²SCAN, with Löwdin's projections of the states", "program": "our DFT code", "known_error": "In our tests on 61 crystals, our DFT code and VASP agreed within 0.05 eV on a centre and 1 point on a share nine times in ten, but another choice of orbitals often changes a share by 10 to 60% of itself, and typically moves a centre by 0.1 eV, or by 0.3 for an early metal's d and 0.7 for a metal's p."}, "notes": ["Our DFT code projects the states on free atoms' orbitals, made orthogonal by Löwdin's method, and our own script averages over energy, so counts and shares are approximate.", "A shell's centre is the mean energy of the middle 80% of its filled states, over all its element's atoms, and its marks are the means around their 10% and 90% points. Its count includes its share of the bonds, so a formally empty shell has one too.", "What a shell has below the lowest energy that is counted, as in the 2s bands of N, O and F, is left out, so its count can be short.", "In our tests against measurement (in arXiv:1505.05245 and arXiv:2007.11150), r²SCAN put the d states of Zn and Cd 1.6 to 3.2 eV too high.", "Energies are from the valence-band top, and states are counted down to −12 eV, or −17 for Zn 3d and Te 5s. A shell may have gaps between its marks, so its centre is a mean and needn't be a level. Weight in a distant band can pull a mark far out, and the centre too.", "The shares of the highest filled and the lowest empty state are means over any states that are degenerate with them. Those within 0.3 eV can differ, since a flatter band nearby can outweigh that state.", "These states are calculated without spin–orbit coupling, which would split Te 5p.", "The remaining notes are on the crystal's structure and ground state.", "A real form can lie above another if it is made at high pressure or temperature. DFT can also misrank two forms, as r²SCAN puts rutile above anatase, and hcp Co above bcc.", "The gap of an oxide of Zn, Cd, In or tetravalent Sn in r²SCAN is often half the real one."], "caution": "Some of these results are doubtful; see the notes after them.", "values": {"filled_shells": {"Zn 3d": {"electrons_per_atom": 9.9, "centre_eV": -4.29, "lower_mark_eV": -5.4, "upper_mark_eV": -2.2}, "Te 5s": {"electrons_per_atom": 0.7, "centre_eV": -9.93, "lower_mark_eV": -10.3, "upper_mark_eV": -7.2}, "Te 5p": {"electrons_per_atom": 1.2, "centre_eV": -5.71, "lower_mark_eV": -6.8, "upper_mark_eV": -2.6}, "O 2p": {"electrons_per_atom": 5.2, "centre_eV": -2.85, "lower_mark_eV": -6.3, "upper_mark_eV": -0.6}}, "shares_within_0.3_eV_of_the_valence_band_top_percent": {"O 2p": 82, "Zn 3d": 16, "the rest": 1}, "shares_within_0.3_eV_of_the_conduction_band_bottom_percent": {"Te 5s": 17, "O 2p": 17, "Zn 3d": 1, "the rest": 66}, "shares_of_the_highest_filled_state_percent": {"O 2p": 81, "Zn 3d": 18, "the rest": 1}, "shares_of_the_lowest_empty_state_percent": {"Te 5s": 17, "O 2p": 12, "the rest": 71}}, "structure": {"cell": {"a": 14.878, "b": 8.848, "c": 10.352, "beta": 93.03}, "sites": [["Zn", "4e", 0, 0.2006, 0.25], ["Zn", "8f", 0.0263, 0.3498, 0.5507], ["Zn", "8f", 0.1367, 0.1383, 0.7575], ["Zn", "8f", 0.1626, 0.2652, 0.0576], ["Zn", "8f", 0.2036, 0.1384, 0.4265], ["Te", "4a", 0, 0, 0], ["Te", "8f", 0.1641, 0.4978, 0.3039], ["O", "8f", 0.0708, 0.0215, 0.1583], ["O", "8f", 0.0715, 0.1603, 0.9288], ["O", "8f", 0.0733, 0.1639, 0.4396], ["O", "8f", 0.0729, 0.4978, 0.9277], ["O", "8f", 0.1004, 0.343, 0.2035], ["O", "8f", 0.1094, 0.3423, 0.7], ["O", "8f", 0.2249, 0.3456, 0.9031], ["O", "8f", 0.2368, 0.3493, 0.3985], ["O", "8f", 0.2421, 0.0194, 0.8202]], "relaxed_in": "r²SCAN", "starting_structure": "a measured one from the Crystallography Open Database"}, "ground_state": {"method": "r²SCAN", "program": "our DFT code", "energy_above_hull_meV_per_atom": 6, "magnetic_order": "none"}, "notes_on_the_results": {"notes": ["The rest of the states lies in shells that aren't named, such as most elements' outer s, or in no orbital, as between the atoms. At the conduction-band bottom it is so large that the named shells are a poor description. Most metals' empty p shells aren't projected on, so their neighbours' counts and shares take in part of that weight.", "The remaining notes are on the crystal's structure and ground state.", "The crystal lies 6 meV per atom above another structure of this formula, one built by analogy with a form of Zn₂CoTeO₆, in space group C2/c too but with its atoms arranged differently."]}, "run_times": {"this_property": ["Our DFT code, r²SCAN single point with density of states (60 atoms, 48 k-points, 384-point k-mesh for the density of states): 5.7 min on 16 vCPUs (AMD EPYC)."]}}